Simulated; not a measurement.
{"formula": "Ca3RuN3", "space_group": "P6_3/m", "property": "Mössbauer parameters", "of": {"nucleus": "99Ru"}, "method": {"name": "r²SCAN", "program": "dft", "known_error": "In our tests its isomer shifts missed 11 measured ones by 0.06 mm/s on average, of a range of 1.9."}, "notes": ["The parameters are for atoms at rest. Velocities are for the γ ray of 89.4 keV. The coupling is eQVzz, for the excited level's tabulated quadrupole moment Q of +231 mb (Stone, IAEA, INDC(NDS)-0833, 2021).", "The hyperfine field rests on the calculated magnetic order, leaves out its orbital and dipolar parts, which can be as large, and isn't given as a value. In our tests on two oxides, with parallel spins, it was 0.9 and 2.9 times the measured one.", "The isomer shift is against Ru metal, from the density at the nucleus by a straight line that is fitted to the measured shifts of 11 sites. Four of those are complex ions, which we calculated in salts of our own choice. We haven't compared this nucleus's calculated couplings with measured ones.", "The gradients are those of the magnetic state, whose order, uneven filling of the orbitals or slight distortion can give a site a gradient or an asymmetry that the structure's symmetry forbids.", "The gradient at Ru depends on how its open d shell is filled, which spin–orbit coupling, left out here, can change. In our tests on four salts of Fe with nearly degenerate d orbitals, the splittings were mostly 1.6 to 3 times too large.", "The remaining notes are on the crystal's structure and ground state.", "r²SCAN can give a metal moments that are too large, or that the real one lacks, and can choose the wrong order."], "caution": "The crystal's structure or ground state is in some doubt; see the notes after the results.", "structure": {"cell": {"a": 7.323, "c": 4.96}, "sites": [["Ca", "6h", 0.36, 0.097, 0.25], ["Ru", "2c", "1/3", "2/3", 0.25], ["N", "6h", 0.104, 0.7126, 0.25]], "relaxed_in": "r²SCAN", "starting_structure": "a calculated one, made by putting other elements into a structure from the Materials Project or the Crystallography Open Database and relaxing it with the learned potential PET-OMat"}, "values": {"sites": {"Ru": {"isomer_shift_mm_per_s": 0.34, "quadrupole_coupling_mm_per_s": 0.31, "Vzz_1e21_V_per_m2": 3.97, "asymmetry": 0.4, "Vzz_axis": "at right angles to c", "contact_hyperfine_field_T": null}}}, "ground_state": {"method": "r²SCAN", "program": "dft", "energy_above_hull_meV_per_atom": 63, "magnetic_order": "antiferromagnetic"}, "notes_on_the_results": {"notes": ["At Ru the calculation gives a contact hyperfine field of size 15.4 T.", "By Löwdin's projections, Ru's d orbitals hold 6.81 electrons, and dxy + dx²−y² − (dxz + dyz)/2 − dz² is +0.70, with z along the axis of Vzz. These counts move charge from anions to cations, so they compare only between sites with like neighbours, and to about 0.03 electron. A positive imbalance makes Vzz more positive, but uneven p orbitals, which aren't counted, often outweigh it.", "The remaining notes are on the crystal's structure and ground state.", "The crystal lies 63 meV per atom above another structure of this formula, one from Alexandria in space group Cmcm.", "In its magnetic order, a distortion strains the crystal by up to 0.4% and shifts atoms by up to 0.07 Å, which is averaged out in the structure that is given.", "The ground state leaves out spin–orbit coupling, which is strong on Ru, and can change or remove the moments, and with them the order and any gap."]}, "run_times": {"this_property": ["r²SCAN single point with electric field gradients, 2 runs (28 atoms, spin-polarised): 73 s (126 k-points) and 93 s (210 k-points) on 16 vCPUs (AMD EPYC).", "r²SCAN single point (28 atoms, 192 k-points, spin-polarised): 2.2 min on 16 vCPUs (AMD EPYC).", "Together these used 80 vCPU-minutes."]}}